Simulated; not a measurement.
{"series": "Guests put into the same voids of amorphous Ta₅₀N₃₂O₁₈, in which only the guest changes", "guest": "P", "host": "amorphous Ta₅₀N₃₂O₁₈", "what": "One extra P atom, put in turn into each cell's roomiest void and the roomiest that lies 4.5 Å or more from that, and the lowest way that was found out of the place in which it comes to rest. That can be the site of a host atom, which it has pushed away. These are single hops, often uphill or with neighbours moving too, and not a path across the film.", "method": "Plane-wave PAW DFT in our DFT code, in neutral cells at the host's own lattice, with a Gaussian smearing of 0.1 eV and no vibrational terms. r²SCAN relaxed the atoms to about 0.025 eV/Å, and ran climbing-image elastic bands to 0.06, at the one k-point (¼, ¼, ¼) and without the program's default test that a top has only one unstable direction. Its energies are single points with a search for lower electronic states, on a shifted 2×2×2 mesh, with a smooth cutoff centred on 540 eV, and are extrapolated to no smearing. PBEsol and RPBE have the same structures, scaled to the host's volume in that functional, with no relaxation or search of their own, so a very low barrier can come out negative. They start from r²SCAN's state, or for a foreign guest from V to Ni afresh, with a moment on it.", "search": "The learned potential PET-MAD-S 1.6 let the guest fall, up to six times, to any lower state that it found within 2 Å or behind a barrier under 0.3 eV. It then pulled it in up to 16 directions until it rested in a well 2 Å or more away, and relaxed up to six of those paths. r²SCAN ran up to four of the lowest. From r²SCAN's start, another learned potential then made bands to up to 32 points around the guest, and r²SCAN ran up to three of the lowest. Where r²SCAN met a lower start, both searches proposed again from there, for up to six rounds in all. r²SCAN's lowest band from the last start that moves the guest 1.8 Å or more is given, with any that ends in a well preferred.", "definitions": "The solution energy is the cell's with the guest, less the host's and that of an atom of the guest's element. Where the host relaxed to a lower state once the guest was taken out, that state is the reference (host_settled_by_eV). The barrier is the path's top over its start, and the top over the element is the sum of those two. Any settling of the glass along the path counts in its top and end. An element's reference is its crystal, relaxed in each functional: black P, which swells by over 30% in RPBE. A rate is (kT/h) exp(−barrier/kT), with that prefactor assumed, for a guest that is already at the start. It ignores the hop back, and so is no rate of diffusion. Neighbours lie within 0.45 Å of the sum of the two covalent radii. Charges and volumes are Bader's, and are null where the program warned of unstable basins at or beside the guest, and for Be, whose charges proved erratic. Moments are Hirshfeld's, and in a host that is otherwise no magnet a small one on the cell alone may be an artefact. atoms_near lists those within 3.6 Å of the guest, by their x, y and z from it in Å. band is at the one k-point, and gives each image's distance of the guest from its start in Å, and its energy in eV. Of the other bands, an unfinished one was usually stopped as too high, so its top is no saddle, and one to no well ends under 0.05 eV below its top. band's_warnings are the program's own codes. estimated_change_at_a_relaxed_volume_eV comes from the pressures and the bulk modulus, and isn't included in any value.", "lab_check": "This missed its check. It rests on three loose measurements of Cu's activation energy, with a mark of 25% on average. The last probably includes the energy of solution, and our mean top over the element is 58% under it. We found no value that we could use for amorphous Ta–N, Ta–Si–N, Ti–Si–N, W–N or a carbide. In 32 scored cases in metallic glasses the same barrier was on average 53% off, and too low in all. So these single hops' barriers and rates shouldn't be taken for those of long-range diffusion. No solution energy was checked.", "known_errors": "Sites differ, so in nitrides and carbides a case's mean solution energy has a standard error of about 0.24 eV (34% of its typical size), and its mean barrier one of 0.23 eV (18%). In other hosts those are 0.16 eV (26%) and 0.18 eV (16%). A missed path leaves a barrier too high, and a missed site leaves a solution energy too high and usually its barrier too low. A settling of the glass that no run exposed counts as binding, and leaves a solution energy too low. The later rounds of the search lowered the first round's top by over 0.1 eV in 161 of 791 voids. In 5% of hops the motion across the top is chiefly the host's, so the barrier of the guest's own step may differ. In 15 cases, a search twice as hard from another seed moved 90 solution energies by a mean of 0.24 eV (31% of their mean size): 22 down and 14 up by over 0.1 eV, and at worst by 2.0. It moved 88 barriers by a mean of 0.29 eV (22% of their mean size): 22 down and 24 up by over 0.1 eV, and at worst by 2.5. It moved those 15 cases' mean barriers by a mean of 0.16 eV (12% of their mean size). Going from the one k-point to the mesh moved 1309 barriers of voids and vacancies by a mean of 0.05 eV (5% of their mean size), and a 3×3×3 mesh then moved 16 voids' barriers by a mean of 0.02 eV (1% of their mean size). VASP's r²SCAN, on the same structures, differed from 23 barriers by a mean of 0.005 eV (0.5% of their mean size). The test of a top's order left 13 voids' barriers unchanged, 12 of them in metallic glasses. Three more, in trial cells of nitrides, gave no comparison, as the repeat found a lower start. No larger cell was tried.", "the_host": {"cells": "3 periodic cells with no surface, chosen from four or five for a low energy and no strong Bragg peak, though so small a cell can be partly ordered or demixed. Learned potentials quenched them from the melt (NEP89, under 1 GPa, at about 100 and 600 K/ps; PET-MAD-S 1.6 at about 300 K/ps), with springs to keep hot anions from pairing. The learned PET-MAD-S 1.6 annealed each briefly and kept whichever of 410 or more local disturbances, swaps of unlike atoms among them, lowered it, and r²SCAN relaxed it to about zero stress. Such a glass can still settle further, and a deposited film can be more porous, less pure or crystalline.", "atoms_in_a_cell": {"N": 36, "O": 20, "Ta": 56}, "in_r²SCAN_without_spin": {"density_g_cm3": 13.16, "one_cell's_rough_bulk_modulus_GPa": 230, "states_at_the_Fermi_level_per_eV_and_atom": 0.28, "mean_Bader_charges_e": {"N": -1.71, "O": -1.29, "Ta": 1.56}}}, "over_the_voids": {"solution_energy_eV": {"count": 6, "mean": {"r²SCAN": -0.88, "PBEsol": -1.01, "RPBE": -0.53}, "r²SCAN's_standard_error": 0.48, "methods'_agreement_beyond_0.05_eV": {"on_each_member's_sign": {"agree": 5, "disagree": 1}, "on_each_pair's_order": {"agree": 13, "disagree": 2}}}, "barrier_eV": {"count": 6, "mean": {"r²SCAN": 1.77, "PBEsol": 1.6, "RPBE": 1.62}, "r²SCAN's_range": [0.75], "r²SCAN's_standard_error": 0.3, "methods'_agreement_beyond_0.05_eV": {"on_each_member's_sign": {"agree": 6, "disagree": 0}, "on_each_pair's_order": {"agree": 11, "disagree": 3, "too_close_to_tell": 1}}}, "top_over_the_element_eV": {"count": 6, "mean": {"r²SCAN": 0.89, "PBEsol": 0.58, "RPBE": 1.08}, "r²SCAN's_range": [-1.24], "r²SCAN's_standard_error": 0.49, "methods'_agreement_beyond_0.05_eV": {"on_each_member's_sign": {"agree": 6, "disagree": 0}, "on_each_pair's_order": {"agree": 10, "disagree": 5}}}}, "voids": [{"cell": 1, "solution_energy_eV": {"r²SCAN": -1.99, "PBEsol": -2.15, "RPBE": -1.71}, "barrier_eV": {"r²SCAN": 0.75, "PBEsol": 0.38, "RPBE": 0.63}, "top_over_the_element_eV": {"r²SCAN": -1.24, "PBEsol": -1.77, "RPBE": -1.08}, "end_over_start_eV": {"r²SCAN": 0.28, "PBEsol": 0.21, "RPBE": 0.26}, "log10_of_the_hop's_rate_per_s": {"100 °C": {"r²SCAN": 2.8, "PBEsol": 7.8, "RPBE": 4.4, "spread": 5.0}, "400 °C": {"r²SCAN": 7.5, "PBEsol": 10.3, "RPBE": 8.5, "spread": 2.8}}, "in_r²SCAN": {"start's_distance_from_the_void_Å": 3.6, "at_the_start": {"neighbours": {"Ta": {"count": 8, "shortest_Å": 2.42, "mean_Å": 2.72}}, "charge_e": -1.44, "volume_Å³": 19.5, "moment_μB": 0.0}, "host_atoms_displaced_over_1_Å_at_the_start": {"N": 3, "O": 3, "Ta": 3}, "rise_in_the_cell's_pressure_on_insertion_GPa": 2.21, "estimated_change_at_a_relaxed_volume_eV": {"solution_energy": -0.09, "barrier": 0.03}, "at_the_top": {"neighbours": {"Ta": {"count": 7, "shortest_Å": 2.34, "mean_Å": 2.71}}, "charge_e": -1.51, "volume_Å³": 20.4, "moment_μB": 0.0}, "moving_most_across_the_top": "Ta, 2.7 Å from the guest", "at_the_end": {"neighbours": {"Ta": {"count": 5, "shortest_Å": 2.32, "mean_Å": 2.48}}, "charge_e": -1.48, "volume_Å³": 19.9, "moment_μB": 0.0}, "jump_Å": 2.18, "neighbours_left_behind": 4, "other_atoms_that_moved_over_1_Å": ["Ta 2.1", "O 1.4", "O 1.2", "O 1.2"], "band": [[0.0, 0.0], [0.1, 0.36], [0.6, 0.11], [0.7, 0.18], [1.0, 0.27], [1.6, 0.69], [2.2, 0.31]], "other_bands'_tops_eV": ["4.22", "5.08", "4.80 (unfinished)", "5.09 (unfinished)"], "moved_with_spin": false, "rise_in_the_cell's_pressure_from_start_to_top_GPa": -0.43}}, {"cell": 1, "end_over_start_eV": {"PBEsol": 1.07, "RPBE": 1.37}, "log10_of_the_hop's_rate_per_s": {"100 °C": {"r²SCAN": -4.4, "PBEsol": -2.8, "RPBE": -7.7, "spread": 4.9}, "400 °C": {"r²SCAN": 3.5, "PBEsol": 4.4, "RPBE": 1.8, "spread": 2.6}}, "in_r²SCAN": {"start's_distance_from_the_void_Å": 1.9, "at_the_start": {"neighbours": {"Ta": {"count": 5, "shortest_Å": 2.4, "mean_Å": 2.53}}, "charge_e": -1.22, "volume_Å³": 20.7, "moment_μB": 0.0}, "host_atoms_displaced_over_1_Å_at_the_start": {"N": 1, "O": 1, "Ta": 2}, "rise_in_the_cell's_pressure_on_insertion_GPa": 2.48, "estimated_change_at_a_relaxed_volume_eV": {"solution_energy": -0.12, "barrier": 0.08}, "at_the_top": {"neighbours": {"Ta": {"count": 5, "shortest_Å": 2.4, "mean_Å": 2.65}}, "charge_e": -1.23, "volume_Å³": 22.5, "moment_μB": 0.0}, "moving_most_across_the_top": "the guest", "at_the_end": {"neighbours": {"Ta": {"count": 5, "shortest_Å": 2.37, "mean_Å": 2.53}}, "charge_e": -1.21, "volume_Å³": 21.4, "moment_μB": 0.0}, "jump_Å": 2.72, "neighbours_left_behind": 4, "other_atoms_that_moved_over_1_Å": ["N 2.1", "O 1.5"], "band": [[0.0, 0.0], [0.5, 0.37], [1.0, 0.36], [1.1, 0.27], [1.5, 0.25], [1.8, 0.43], [2.0, 0.15], [2.0, 0.4], [2.1, 0.8], [2.5, 1.29], [2.7, 1.2]], "other_bands'_tops_eV": ["2.28 (unfinished)", "2.45 (unfinished)", "3.11 (unfinished)"], "moved_with_spin": false, "rise_in_the_cell's_pressure_from_start_to_top_GPa": -1.03}}, {"cell": 2, "took_the_site_of_a_host_atom": "O", "doubts": ["Some of these results are doubtful; see the notes after them."], "solution_energy_eV": {"PBEsol": -2.35, "RPBE": -1.07}, "barrier_eV": {"PBEsol": 2.51, "RPBE": 2.58}, "top_over_the_element_eV": {"r²SCAN": 0.8, "PBEsol": 0.16, "RPBE": 1.52}, "end_over_start_eV": {"PBEsol": 2.11, "RPBE": 2.03}, "log10_of_the_hop's_rate_per_s": {"100 °C": {"r²SCAN": -25.8, "PBEsol": -21.0, "RPBE": -22.0, "spread": 4.8}, "400 °C": {"r²SCAN": -8.3, "PBEsol": -5.6, "RPBE": -6.2, "spread": 2.7}}, "in_r²SCAN": {"start's_distance_from_the_void_Å": 1.6, "at_the_start": {"neighbours": {"Ta": {"count": 4, "shortest_Å": 2.42, "mean_Å": 2.5}}, "charge_e": -1.27, "volume_Å³": 23.6, "moment_μB": 0.0}, "host_atoms_displaced_over_1_Å_at_the_start": {"N": 3, "O": 2, "Ta": 1}, "rise_in_the_cell's_pressure_on_insertion_GPa": -0.98, "estimated_change_at_a_relaxed_volume_eV": {"solution_energy": -0.01, "barrier": 0.01}, "at_the_top": {"neighbours": {"Ta": {"count": 4, "shortest_Å": 2.44, "mean_Å": 2.7}}, "charge_e": -0.98, "volume_Å³": 23.9, "moment_μB": 0.0, "atoms_near": "Ta -0.23 -2.39 0.42; Ta 0.90 -1.07 -2.06; O 1.55 2.21 0.13; O 0.85 0.92 -2.40; Ta 0.13 2.53 -1.41; O -2.04 -1.93 -0.77; Ta -2.81 0.04 -1.00; O -1.57 -1.87 1.82; O -1.46 1.73 2.26; O -3.09 -0.16 0.96; Ta 2.59 -1.95 0.17; Ta 3.18 1.21 0.90; N -2.97 1.96 -0.14"}, "moving_most_across_the_top": "the guest", "at_the_end": {"neighbours": {"Ta": {"count": 4, "shortest_Å": 2.4, "mean_Å": 2.53}}, "charge_e": -0.98, "volume_Å³": 22.0, "moment_μB": 0.0}, "jump_Å": 2.22, "neighbours_left_behind": 3, "other_atoms_that_moved_over_1_Å": ["O 2.2"], "band": [[0.0, 0.0], [0.1, 0.47], [0.1, 0.94], [0.2, 0.5], [0.4, 0.7], [1.0, 1.95], [1.7, 2.98], [2.1, 2.53], [2.2, 2.39]], "other_bands'_tops_eV": ["3.11", "3.54", "3.54 (unfinished)"], "moved_with_spin": false, "rise_in_the_cell's_pressure_from_start_to_top_GPa": 0.62}, "notes_on_the_results": {"doubts": ["The guest was still finding lower places when its search ended, so fewer ways out of the last were tried."]}}, {"cell": 2, "took_the_site_of_a_host_atom": "O", "doubts": ["Some of these results are doubtful; see the notes after them."], "solution_energy_eV": {"r²SCAN": -1.3, "PBEsol": -1.29, "RPBE": -1.13}, "barrier_eV": {"r²SCAN": 1.9, "RPBE": 1.82}, "top_over_the_element_eV": {"r²SCAN": 0.61, "PBEsol": 0.37, "RPBE": 0.69}, "end_over_start_eV": {"r²SCAN": 1.25, "PBEsol": 0.86, "RPBE": 1.08}, "log10_of_the_hop's_rate_per_s": {"100 °C": {"r²SCAN": -12.8, "PBEsol": -9.5, "RPBE": -11.6, "spread": 3.3}, "400 °C": {"r²SCAN": -1.1, "PBEsol": 0.7, "RPBE": -0.4, "spread": 1.8}}, "host_settled_by_eV": {"r²SCAN": 0.36}, "in_r²SCAN": {"start's_distance_from_the_void_Å": 2.0, "at_the_start": {"neighbours": {"Ta": {"count": 6, "shortest_Å": 2.4, "mean_Å": 2.58}}, "charge_e": -1.39, "volume_Å³": 18.7, "moment_μB": 0.0}, "host_atoms_displaced_over_1_Å_at_the_start": {"O": 1, "Ta": 3}, "rise_in_the_cell's_pressure_on_insertion_GPa": 2.23, "estimated_change_at_a_relaxed_volume_eV": {"solution_energy": 0.04, "barrier": 0.0}, "at_the_top": {"neighbours": {"Ta": {"count": 5, "shortest_Å": 2.4, "mean_Å": 2.56}}, "charge_e": -1.25, "volume_Å³": 19.5, "moment_μB": 0.0, "atoms_near": "Ta -1.01 1.97 -0.94; Ta 2.40 -0.25 0.22; Ta -0.41 -2.34 0.82; Ta 0.85 -1.61 -1.80; O 0.29 -1.08 2.42; N -2.65 0.73 -0.45; Ta -1.99 -1.31 -1.65; O 2.57 1.67 -0.45; N -2.43 -1.95 0.38; Ta 0.91 0.87 3.10; Ta 1.70 1.72 -2.32; N 1.27 -0.14 -3.23; Ta 1.49 3.14 0.40; N 2.98 -1.42 -1.26"}, "moving_most_across_the_top": "the guest", "at_the_end": {"neighbours": {"Ta": {"count": 6, "shortest_Å": 2.36, "mean_Å": 2.48}}, "charge_e": -1.53, "volume_Å³": 17.9, "moment_μB": 0.0}, "jump_Å": 2.68, "neighbours_left_behind": 4, "other_atoms_that_moved_over_1_Å": [], "band": [[0.0, 0.0], [0.1, 0.0], [0.4, 0.44], [1.2, 1.48], [1.8], [2.1, 1.63], [2.4, 1.46], [2.7, 1.05]], "other_bands'_tops_eV": ["1.66", "2.15 (unfinished)", "2.41 (unfinished)", "2.56 (unfinished)", "4.08 (unfinished)"], "moved_with_spin": false, "rise_in_the_cell's_pressure_from_start_to_top_GPa": -0.22}, "notes_on_the_results": {"doubts": ["The host settled by 0.4 eV around this guest, so its cell is no longer quite the one that other guests met."]}}, {"cell": 3, "took_the_site_of_a_host_atom": "N", "solution_energy_eV": {"r²SCAN": -0.69, "PBEsol": -0.46, "RPBE": -0.39}, "barrier_eV": {"r²SCAN": 2.26, "PBEsol": 1.87, "RPBE": 1.84}, "top_over_the_element_eV": {"r²SCAN": 1.57, "PBEsol": 1.41, "RPBE": 1.45}, "end_over_start_eV": {"r²SCAN": 2.05, "PBEsol": 1.65, "RPBE": 1.64}, "log10_of_the_hop's_rate_per_s": {"100 °C": {"r²SCAN": -17.7, "PBEsol": -12.3, "RPBE": -11.9, "spread": 5.8}, "400 °C": {"r²SCAN": -3.8, "PBEsol": -0.8, "RPBE": -0.6, "spread": 3.2}}, "in_r²SCAN": {"start's_distance_from_the_void_Å": 4.0, "at_the_start": {"neighbours": {"Ta": {"count": 5, "shortest_Å": 2.37, "mean_Å": 2.47}}, "charge_e": -1.42, "volume_Å³": 21.0, "moment_μB": 0.0, "atoms_near": "Ta -1.84 0.59 1.37; Ta -0.82 -2.06 0.95; Ta -0.51 1.56 -1.79; Ta 1.36 -0.76 -1.89; Ta -1.61 -1.10 -1.85; O 1.22 -2.28 1.14; N 0.69 2.83 -0.30; O 2.69 0.69 -0.99; Ta 0.16 2.72 1.82; N 1.05 0.99 -2.97; N -1.78 2.72 0.77; N -1.03 1.38 2.99; N -2.38 -1.30 2.17; N -2.58 -2.29 -0.40; O 2.64 -2.04 -1.00; N 1.62 1.62 2.74"}, "host_atoms_displaced_over_1_Å_at_the_start": {"N": 1}, "rise_in_the_cell's_pressure_on_insertion_GPa": 2.12, "estimated_change_at_a_relaxed_volume_eV": {"solution_energy": -0.08, "barrier": -0.05}, "at_the_top": {"neighbours": {"Ta": {"count": 6, "shortest_Å": 2.38, "mean_Å": 2.46}}, "charge_e": -1.61, "volume_Å³": 17.7, "moment_μB": 0.0}, "moving_most_across_the_top": "Ta, 2.5 Å from the guest", "at_the_end": {"neighbours": {"Ta": {"count": 7, "shortest_Å": 2.36, "mean_Å": 2.55}}, "charge_e": -1.58, "volume_Å³": 16.8, "moment_μB": 0.0}, "jump_Å": 2.97, "neighbours_left_behind": 2, "other_atoms_that_moved_over_1_Å": ["N 1.4"], "band": [[0.0, 0.0], [0.0, 0.09], [0.3, 0.28], [0.3, 0.66], [0.5, 0.86], [1.4, 1.46], [1.9, 1.5], [2.0, 1.8], [2.2, 1.84], [2.7, 2.16], [3.0, 2.01]], "other_bands'_tops_eV": ["2.44 (unfinished)", "4.57 (unfinished)", "3.23 (unfinished)"], "moved_with_spin": false, "rise_in_the_cell's_pressure_from_start_to_top_GPa": 0.54}}, {"cell": 3, "solution_energy_eV": {"r²SCAN": -0.2, "PBEsol": -0.24, "RPBE": 0.08}, "barrier_eV": {"r²SCAN": 1.56, "PBEsol": 2.0, "RPBE": 1.31}, "top_over_the_element_eV": {"r²SCAN": 1.36, "PBEsol": 1.76, "RPBE": 1.39}, "end_over_start_eV": {"r²SCAN": 0.96, "PBEsol": 1.42, "RPBE": 0.95}, "log10_of_the_hop's_rate_per_s": {"100 °C": {"r²SCAN": -8.2, "PBEsol": -14.1, "RPBE": -4.8, "spread": 9.3}, "400 °C": {"r²SCAN": 1.5, "PBEsol": -1.8, "RPBE": 3.3, "spread": 5.1}}, "in_r²SCAN": {"start's_distance_from_the_void_Å": 0.7, "at_the_start": {"neighbours": {"Ta": {"count": 5, "shortest_Å": 2.36, "mean_Å": 2.53}}, "charge_e": -1.2, "volume_Å³": 18.5, "moment_μB": 0.0, "atoms_near": "Ta 0.90 0.32 2.16; Ta 0.94 -1.63 -1.59; Ta -1.57 1.81 0.78; Ta 2.09 1.23 -0.72; O 0.99 0.34 -2.40; N -2.57 -0.38 0.48; O -0.77 -2.39 -1.09; Ta -0.88 1.50 -2.14; N 0.67 2.70 -1.17; O 2.84 -0.76 -0.72; O -0.68 -0.71 3.04; N 2.44 1.68 1.23; N -2.35 0.03 -2.42; Ta -2.24 -2.64 0.31; N 1.47 -1.80 2.62"}, "host_atoms_displaced_over_1_Å_at_the_start": {"N": 1, "O": 1}, "rise_in_the_cell's_pressure_on_insertion_GPa": 1.85, "estimated_change_at_a_relaxed_volume_eV": {"solution_energy": -0.06, "barrier": -0.25}, "at_the_top": {"neighbours": {"Ta": {"count": 5, "shortest_Å": 2.26, "mean_Å": 2.42}}, "charge_e": -1.36, "volume_Å³": 18.3, "moment_μB": 0.0}, "moving_most_across_the_top": "the guest", "at_the_end": {"neighbours": {"Ta": {"count": 6, "shortest_Å": 2.35, "mean_Å": 2.46}}, "charge_e": -1.48, "volume_Å³": 17.9, "moment_μB": 0.0}, "jump_Å": 2.4, "neighbours_left_behind": 2, "other_atoms_that_moved_over_1_Å": [], "band": [[0.0, 0.0], [0.3, 0.27], [0.6, 0.85], [1.0, 1.18], [1.2, 1.33], [1.5, 1.4], [1.9, 1.5], [2.2, 1.17], [2.4, 0.95], [2.4, 0.95]], "band's_warnings": ["neb_end_point"], "other_bands'_tops_eV": ["1.51", "1.52", "2.18 (unfinished)", "2.33 (unfinished)", "3.42 (unfinished)", "3.53 (unfinished)"], "moved_with_spin": false, "rise_in_the_cell's_pressure_from_start_to_top_GPa": 2.21}}], "run_times": ["a search for paths on the learned potential PET-MAD-S 1.6 (113 atoms): 5,214 s on 16 vCPUs (AMD EPYC).", "r²SCAN relaxations and elastic bands in our DFT code, for a guest in a void, 18 runs (113 atoms): 38 to 168 s each on one H100.", "searches for saddles and their ends with a learned potential, and not DFT, 9 runs (113 atoms): 28 to 179 s each on one shared H100.", "a search for paths on the learned potential PET-MAD-S 1.6, 3 runs (113 atoms): 1,455 to 2,380 s each on 4 vCPUs (AMD EPYC, Intel Xeon).", "searches for lower electronic states, and single points in r²SCAN, PBEsol and RPBE, in our DFT code, 8 runs (112 to 113 atoms): 47 to 169 s each on one H100.", "r²SCAN relaxation of an element's crystal in our DFT code (4 atoms): 80 s on 8 vCPUs (AMD EPYC).", "PBEsol relaxation of an element's crystal in our DFT code (4 atoms): 64 s on 8 vCPUs (Intel Xeon).", "RPBE relaxation of an element's crystal in our DFT code (4 atoms): 80 s on 8 vCPUs (AMD EPYC 9755).", "searches for lower electronic states, and single points in r²SCAN, PBEsol and RPBE, in our DFT code, 2 runs (112 atoms): 53 to 59 s each on one H200."]}